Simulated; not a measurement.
{"formula": "LuRh", "space_group": "Pm-3m", "property": "optical response and colour of a metal", "method": {"name": "r²SCAN", "program": "dft", "known_error": "In our tests on 21 metals, its reflectance near 633 nm missed the measured one by 4 percentage points in the median, but by 19 to 28 in copper, TiN and AuAl₂, and in an earlier test by 38 in VN."}, "notes": ["The spectrum is that of independent particles, without local fields or spin–orbit coupling. The free electrons' damping isn't calculated, but taken as 0.1 eV. The transitions between bands are smeared by 0.1 eV, and their lifetimes, which would smooth peaks and dips, are left out.", "A reflectance is a flat surface's at normal incidence, and the colour is that of its mirror reflection in daylight. They and ε are means over polarisations. The film is free-standing and has that mean ε, and the sunlight is AM1.5G. The sphere is far smaller than the wavelength, and a value for a range is a mean over photon energy. The dip is the lowest clear local minimum from 390 to 750 nm, and its place is only rough.", "The lowest plasmon is taken as the first energy at which ε₁ rises through zero with an ε₂ under 2, or under 5 if that zero is sharp. The strongest peak of energy loss can lie far higher. Over 8 eV ε₁ often grazes zero, so the plasmon can be many eV wide, and another zero could have counted. Its energy hasn't been tested against measurement."], "values": {"unscreened_plasma_energy_of_free_electrons_eV": 5.02, "lowest_plasmon_eV": 11.64, "interband_onset_eV": null, "reflectance_percent": {"450 nm": 23, "550 nm": 54, "633 nm": 58, "650 nm": 60}, "permittivity_at_633_nm": {"ε1": -6.1, "ε2": 10}, "dip_in_reflectance": {"wavelength_nm": 440, "reflectance_percent": 22}, "interband_ε2": {"0.5 eV": 73, "0.75 eV": 42, "1 eV": 32, "1.25 eV": 22, "1.5 eV": 15, "2 eV": 9.7, "3 eV": 6.0, "5 eV": 14}, "plasmonic_quality_−ε1/ε2_at_633_nm": 0.6, "colour_CIELAB": {"L*": 77, "a*": -5, "b*": 31, "C*": 31}, "sunlight_absorbed_by_an_opaque_piece_percent": 39, "daylight_through_a_10_nm_film_percent": 45, "absorption_of_a_small_sphere_in_water_um2_per_um3": {"400 to 700 nm": 27, "700 to 1350 nm": 5.6}, "mean_interband_ε2_from_800_to_2500_nm": 34}, "structure": {"cell": {"a": 3.333}, "sites": [["Lu", "1a", 0, 0, 0], ["Rh", "1b", 0.5, 0.5, 0.5]], "relaxed_in": "r²SCAN", "starting_structure": "a measured one from the Crystallography Open Database"}, "ground_state": {"method": "r²SCAN", "program": "dft", "energy_above_hull_meV_per_atom": 0, "magnetic_order": "none"}, "notes_on_the_results": {"notes": ["The mean ε₁ first rises through zero at 2.64 eV, but with an ε₂ of 4.7 that is too damped to count as a plasmon. With such a loss a zero counts only if its width is under a fifth of its energy, and this one's width is 0.65 eV. The lowest zero that is sharp, or has little loss, is the plasmon at 11.64 eV.", "Up to 8 eV, the mean ε₂ of the transitions between bands has local peaks of 14 at 5.0 eV and 9.7 at 6.5 eV. It is already over 1 at 0.3 eV, the lowest energy that is looked at, so no onset is given. A clear window, in which it stays under 1 just above the plasmon, is looked for only where the plasmon lies under 5 eV.", "Between 0.5 and 5 eV, a small sphere of it in water absorbs with its most prominent peak at 2.52 eV, where its cross-section for each volume is 45 μm² per μm³ and ε is −1.6 + 5.3i. The sphere's plasmon needs ε₁ near −3.5 and a small ε₂."]}, "run_times": {"this_property": ["r²SCAN single point with independent-particle optics (2 atoms, 1,458 k-points, 22 empty bands): 3.4 min on 4 vCPUs (AMD EPYC)."]}}